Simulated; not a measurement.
{"molecule": "Si(nBu)Cl3", "what": "The cross section and rate for the ionisation of butyltrichlorosilane by electrons, with its polarisability, in the gas", "formula": "C4H9Cl3Si", "ligands": {"nBu": "butyl"}, "about": "Each species is calculated as one molecule in vacuum, in its lowest form found. Molecules are chosen to fill series, and some have never been made.", "series": ["The ions of SiCl3X, in the gas", "The ions of Si(nBu)X3, in the gas"], "method": {"structure": "The lowest form found of the neutral, a singlet, from starts that the learned potential OrbMol-v2 proposed. It was relaxed in ωB97X-D3(BJ), in PySCF.", "cross_section": "The binary-encounter-Bethe (BEB) model of Kim and Rudd (Phys. Rev. A 50, 3954), a formula with no fitted constant, on the binding and kinetic energies of Hartree–Fock orbitals from PySCF 2.15.1. Those are in def2-TZVP. The level with the largest share (97%) of the orbital that ωB97X-D3(BJ)'s ion lacks is moved to ωB97M-V's vertical ionisation energy, as is any that lies above that, and the others keep Hartree–Fock's energies, which are often too deep. The rates depend strongly on those levels, so they're rougher than the peak. It's the total over all the ions that a collision gives, but leaves out excitation followed by autoionisation. Orbitals of like energies are listed together. Atoms beyond Ne have that basis uncontracted, and SBKJC core potentials, after Huo and Kim (Chem. Phys. Lett. 319, 576). Ionisation from those cores is left out.", "on_G₀W₀'s_levels": "The same sum, on ωB97X-D3(BJ)'s orbitals in that basis, with their binding energies from PySCF's G₀W₀ (density-fitted, by analytic continuation), and with no level moved. Each estimates a band of the photoelectron spectrum, without spin–orbit coupling, though beyond about 20 eV a real band often breaks up into satellites. Levels that DFT puts deeper than 40 eV only keep DFT's energies, and are marked so. A level's make-up is Löwdin's, in the free atoms' orbitals.", "dipole_and_polarisability": "ωB97M-V without its VV10 term, in PySCF, with all electrons in x2c-TZVPPall and diffuse functions. The polarisability is the electronic part alone, from the dipole in small static fields."}, "checks_against_measurements": ["On 13 measured peak cross sections of main-group molecules (etchants, CO2 and halides of Si, Ga, Ge and Sn), BEB on Hartree–Fock's levels is off by a mean of 1.54 Å² (20.6%), and it misses the limits that were set beforehand (20% in values, 50% in their differences, and 85% of those with the right sign). Its mean signed error is -9.8%, and its largest is 3.71 Å². Its differences between related molecules are 38% off, and 10 of the 11 that are clearly not zero have the right sign. On those 13, BEB on G₀W₀'s levels is off by 22.7%, and misses the limits too. On 7 more (alcohols, oxides of nitrogen and C2H2), which are too few to judge, the two are off by 12.5% and 20.6%, or 16.1% and 19.5% with a rough value for SiMe4.", "The rates, and the cross sections away from the peak, aren't checked.", "On 240 measured photoelectron bands up to 20 eV, of 50 small closed-shell molecules with no metal (matched in order), G₀W₀ is off by a mean of 0.24 eV (1.6%) and at most 1.0 eV, which passes the limit of 3% that was set beforehand. On 58 measured first bands of closed shells, many with heavy atoms, G₀W₀ is off by a mean of 0.15 eV (1.3%) and at most 0.5 eV, which passes the limit of 3% that was set beforehand. Radicals' aren't checked.", "On 16 measured polarisabilities (of hydrides, halides, three metallocenes and OsO4), ωB97M-V is off by a mean of 0.31 Å³ (3.6%), which passes the limit of 6% that was set beforehand, as do its trends. It had no case like this one, so this counts as unchecked."], "vertical_ionisation_energy_eV": {"ωB97M-V": 10.82, "PBE0-D3(BJ)": 10.42, "r²SCAN-D4": 10.11, "B2GP-PLYP-D3(BJ)": 10.71, "CCSD(T)": 10.93}, "Hartree–Fock_orbitals_[binding_eV,kinetic_eV,electrons]": [[11.9, 32.0, 2, "moved to the ionisation energy"], [12.4, 25.1, 2], [12.8, 25.7, 6], [13.2, 31.0, 2], [13.6, 25.5, 6], [13.9, 28.1, 2], [14.4, 26.9, 2], [15.4, 23.3, 4], [15.8, 26.1, 2], [16.3, 24.8, 4], [17.9, 22.4, 2], [18.9, 19.3, 2], [21.9, 31.8, 2], [23.9, 34.6, 2], [27.1, 34.6, 2], [29.5, 33.8, 2], [29.9, 14.9, 4], [31.2, 12.8, 2], [305.6, 435.9, 8]], "BEB_cross_section_Å²": {"12 eV": 0.129, "15 eV": 1.74, "20 eV": 6.75, "30 eV": 14.1, "50 eV": 20.3, "70 eV": 21.6, "100 eV": 20.9, "200 eV": 16.4, "500 eV": 9.51, "1000 eV": 5.72}, "its_peak": {"eV": 74, "Å²": 21.6}, "BEB_rate_coefficient_for_Maxwellian_electrons_m³_per_s": {"kT = 2 eV": {"value": 2.5e-16, "with_the_methods'_highest_and_lowest_ionisation_energies": [2.4e-16, 2.8e-16]}, "kT = 3 eV": {"value": 2.8e-15, "with_the_methods'_highest_and_lowest_ionisation_energies": [2.7e-15, 3e-15]}, "kT = 5 eV": {"value": 2.3e-14, "with_the_methods'_highest_and_lowest_ionisation_energies": [2.3e-14, 2.4e-14]}, "kT = 10 eV": {"value": 1.4e-13, "with_the_methods'_highest_and_lowest_ionisation_energies": [1.4e-13, 1.4e-13]}}, "on_G₀W₀'s_levels": {"G₀W₀_levels_[binding_eV,kinetic_eV,electrons,make-up]": [[11.1, 32.6, 2, "55% C 2p, 32% Cl 3p"], [11.7, 25.4, 2, "97% Cl 3p"], [12.1, 26.1, 6, "66% Cl 3p"], [12.4, 31.6, 2, "56% C 2p, 29% H 1s"], [12.8, 23.4, 2, "89% Cl 3p"], [12.8, 27.3, 4, "62% Cl 3p, 28% C 2p"], [13.2, 28.5, 2, "49% C 2p, 40% H 1s"], [13.6, 27.3, 2, "45% C 2p, 26% Cl 3p"], [14.5, 23.9, 4, "57% Cl 3p"], [14.6, 26.1, 2, "53% C 2p, 24% Cl 3p"], [15.2, 23.5, 2, "44% C 2p, 22% Cl 3p"], [15.3, 25.9, 2, "61% C 2p"], [16.6, 22.7, 2, "66% C 2p, 26% H 1s"], [17.5, 19.7, 2, "46% Cl 3p"], [19.8, 32.4, 2, "34% H 1s, 33% C 2p"], [21.2, 35.3, 2, "42% C 2s, 29% H 1s"], [23.7, 35.3, 2, "53% C 2s, 24% H 1s"], [25.3, 15.0, 4, "84% Cl 3s"], [25.6, 34.6, 2, "63% C 2s, 22% H 1s"], [26.4, 12.6, 2, "70% Cl 3s"], [279.7, 435.5, 8, "99% C 1s", "DFT's"]], "BEB_cross_section_Å²": {"12 eV": 0.115, "15 eV": 2.61, "20 eV": 8.43, "30 eV": 16.6, "50 eV": 23.1, "70 eV": 24.2, "100 eV": 23.3, "200 eV": 18.1, "500 eV": 10.4, "1000 eV": 6.22}, "its_peak": {"eV": 70, "Å²": 24.2}, "BEB_rate_coefficient_for_Maxwellian_electrons_m³_per_s": {"kT = 2 eV": 3.4e-16, "kT = 3 eV": 3.7e-15, "kT = 5 eV": 2.8e-14, "kT = 10 eV": 1.6e-13}, "agreement": "Its first level, at 11.13 eV, is 3% above ωB97M-V's vertical ionisation energy. Its peak is 12% above that on Hartree–Fock's levels, and its rate at kT = 3 eV is 33% above theirs."}, "in_ωB97M-V": {"dipole_moment_D": 2.25, "mean_polarisability_Å³": 17.1}, "atoms_in_ωB97X-D3(BJ)_Å": "Si 0.000 0.000 0.000; C 1.278 -4.691 2.309; C 1.700 -3.654 1.270; C 0.728 -2.476 1.177; C 1.149 -1.434 0.133; H 1.993 -5.527 2.358; H 1.216 -4.243 3.315; H 0.287 -5.111 2.071; H 1.785 -4.132 0.278; H 2.708 -3.272 1.511; H -0.281 -2.854 0.935; H 0.643 -1.994 2.166; H 2.150 -1.028 0.364; H 1.220 -1.889 -0.871; Cl -0.135 0.989 1.776; Cl -1.872 -0.614 -0.519; Cl 0.651 1.315 -1.411", "run_times": ["ωB97X-D3(BJ) relaxations of a neutral species, with its vibrations, and its single points in four functionals and with spin–orbit coupling, and its ions at that structure, its Hartree–Fock orbitals and its dipole in small fields, in PySCF (17 atoms): 1,170 s on 8 vCPUs (Intel Xeon).", "ωB97X-D3(BJ) single points of a neutral and its cation, with the neutral's Hartree–Fock orbitals and G0W0 levels, in PySCF (17 atoms): 289 s on 8 vCPUs (AMD EPYC)."]}